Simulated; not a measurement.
{"formula": "K2ZrI6", "space_group": "R-3", "property": "orbital make-up of the electronic states", "method": {"name": "r²SCAN+rVV10, with Löwdin's projections of the states", "program": "our DFT code", "known_error": "In our tests on 61 crystals, our DFT code and VASP agreed within 0.05 eV on a centre and 1 point on a share nine times in ten, but another choice of orbitals often changes a share by 10 to 60% of itself, and typically moves a centre by 0.1 eV, or by 0.3 for an early metal's d and 0.7 for a metal's p."}, "notes": ["Our DFT code projects the states on free atoms' orbitals, made orthogonal by Löwdin's method, and our own script averages over energy, so counts and shares are approximate.", "A shell's centre is the mean energy of the middle 80% of its filled states, over all its element's atoms, and its marks are the means around their 10% and 90% points. Its count includes its share of the bonds, so a formally empty shell has one too.", "Energies are from the valence-band top, and states are counted down to −17 eV. A shell may have gaps between its marks, so its centre is a mean and needn't be a level. Weight in a distant band can pull a mark far out, and the centre too.", "The shares of the highest filled and the lowest empty state are means over any states that are degenerate with them. Those within 0.3 eV can differ, since a flatter band nearby can outweigh that state.", "The rest of the states lies in shells that aren't named, such as most elements' outer s, or in no orbital, as between the atoms. Most metals' empty p shells aren't projected on, so their neighbours' counts and shares take in part of that weight.", "These states are calculated without spin–orbit coupling, which would split I 5p.", "The remaining notes are on the crystal's structure and ground state.", "The gap of a halide in r²SCAN+rVV10 is typically 25 to 35% too narrow, by our tests.", "With spin–orbit coupling a gap in r²SCAN+rVV10 is usually too narrow, so it needn't be nearer the real one than the gap without."], "caution": "The crystal's structure or ground state is in some doubt; see the notes after the results.", "structure": {"cell": {"a": 8.135, "c": 19.337}, "sites": [["K", "6c", 0, 0, 0.2691], ["Zr", "3a", 0, 0, 0], ["I", "18f", 0.0892, 0.3231, 0.0849]], "relaxed_in": "r²SCAN+rVV10", "starting_structure": "a calculated one, made by putting other elements into a structure from the Materials Project or the Crystallography Open Database and relaxing it with the learned potential PET-OMat"}, "values": {"filled_shells": {"K 3p": {"electrons_per_atom": 6.0, "centre_eV": -13.09, "lower_mark_eV": -13.1, "upper_mark_eV": -13.1}, "Zr 4d": {"electrons_per_atom": 2.6, "centre_eV": null, "lower_mark_eV": null, "upper_mark_eV": -1.4}, "I 5p": {"electrons_per_atom": 5.4, "centre_eV": -1.44, "lower_mark_eV": -2.7, "upper_mark_eV": -0.3}}, "shares_within_0.3_eV_of_the_valence_band_top_percent": {"I 5p": 98, "Zr 4d": 1, "the rest": 1}, "shares_within_0.3_eV_of_the_conduction_band_bottom_percent": {"Zr 4d": 79, "I 5p": 16, "the rest": 5}, "shares_of_the_highest_filled_state_percent": {"I 5p": 99, "the rest": 1}, "shares_of_the_lowest_empty_state_percent": {"Zr 4d": 83, "I 5p": 9, "the rest": 7}}, "ground_state": {"method": "r²SCAN+rVV10", "program": "our DFT code", "energy_above_hull_meV_per_atom": 19, "magnetic_order": "none"}, "notes_on_the_results": {"notes": ["Part of Zr 4d lies far down, among the s bands, which pull its lower mark down to −7.3 eV, and can pull its centre too, which comes out at −2.32 eV, so neither is given as a value.", "The highest energy at which K 3p holds most of the states is −13.07 eV, and the next band begins 0.90 eV above that.", "The remaining notes are on the crystal's structure and ground state.", "The crystal's relaxation moved far from the starting structure.", "The crystal's strongest bonds, judged by their lengths, formed layers before its relaxation, and now form a three-dimensional network.", "The crystal lies 19 meV per atom above another structure of this formula, one from Alexandria in space group P2_1/c."]}, "run_times": {"this_property": ["Our DFT code, r²SCAN+rVV10 single point with density of states (9 atoms, 4×4×4 k-mesh, 9×9×9 k-mesh for the density of states): 29 s on 16 vCPUs (AMD EPYC)."]}}